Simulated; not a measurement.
{"formula": "EuOs4Sb12", "space_group": "Im-3", "property": "relaxed structure and ground state", "method": {"name": "HSEsol", "program": "our DFT code", "in_general": "The crystal is relaxed with density functional theory in our DFT code, a plane-wave PAW code, using HSEsol, a hybrid of PBEsol with a quarter of exact exchange at short range, with spin. DFT starts from a learned potential's guess (PET-MAD or PET-OMat) where that lies near the starting structure, and from the starting structure too where the guess goes far. A few collinear magnetic orders are tried wherever a moment survives, and the relaxation keeps the starting symmetry unless such an order lowers it. All this is at 0 K, for perfectly ordered crystals, without zero-point energy, spin–orbit coupling, a Hubbard U or long-range dispersion forces. Here r²SCAN relaxes each crystal first and searches its magnetic orders. HSEsol then relaxes it again on a coarser k-mesh, and its energy is corrected to the usual mesh by the change that r²SCAN shows between the two. In HSE06, where we tested it, that leaves an error of about 2 meV per atom in an insulator, and up to 20 in a metal. Where both functionals give a crystal no moments and a gap of over 0.15 eV, and r²SCAN shows that the coarser mesh displaces its structure, that is corrected in the same way.", "caveats": ["With divalent europium a hybrid's gap can depend on the code. In HSE06, on the same structures of 18 such crystals, VASP's gap was 6 to about 75% narrower than that of our DFT code, with a median of 13%. The difference was mostly about 0.2 eV, so it matters most in narrow gaps. Our DFT code is probably nearer to HSE06's own result, since its all-electron and PAW gaps agreed within 3% in three such crystals, though no independent code has confirmed that.", "HSEsol keeps HSE06's screening length, which HSE06's authors chose partly by its agreement with 13 solids' measured band gaps, and this crystal may have been among them."]}, "notes": ["Eu's 4f electrons are in the valence. Functionals often place such levels poorly, and we haven't tested HSEsol on them."], "caution": "Some of these results are doubtful; see the notes after them.", "structure": {"cell": {"a": 9.247}, "sites": [["Eu", "2a", 0, 0, 0], ["Os", "8c", 0.25, 0.25, 0.25], ["Sb", "24g", 0, 0.1576, 0.3433]], "relaxed_in": "HSEsol", "starting_structure": "a calculated one from the Materials Project", "before_relaxation": {"space_group": "Im-3", "cell": {"a": 9.659}, "sites": [["Eu", "2a", 0, 0, 0], ["Os", "8c", 0.25, 0.25, 0.25], ["Sb", "24g", 0, 0.1569, 0.3396]]}}, "values": {"volume_Å3_per_atom": 23.25, "density_g_per_cm3": 9.97, "formation_energy_eV_per_atom": -0.266, "band_gap_eV": 0.31, "magnetic_order": "antiferromagnetic", "net_spin_moment_μB_per_formula_unit": 0.0, "largest_atomic_spin_moment_μB": 6.96}, "notes_on_the_results": {"notes": ["Relaxed EuOs₄Sb₁₂: space group Im-3, 17 atoms in the primitive cell, 23.25 Å³ per atom, 9.97 g/cm³", "Neighbours: Eu has 12 Sb at 3.49 Å. Os has 6 Sb at 2.61 Å [octahedron, angles 84 to 96°]. Sb has 2 Os at 2.61 Å (125° apart), 2 Sb at 2.90 and 2.91 Å and 1 Eu at 3.49 Å [4 more Sb at 3.48 Å].", "Formation energy: −0.266 eV per atom, from distorted bcc Eu (space group Cmme, antiferromagnetic in the lowest state that our search found in HSEsol), hcp Os (space group P6_3/mmc) and rhombohedral Sb (space group R-3m).", "Magnetism: antiferromagnetic, with no net moment. Spins are opposed in all of the Eu–Eu pairs at 8.01 Å and in none at 9.25 Å. The spins form alternating (100) layers, 4.6 Å apart. The moments within atomic spheres, whose radii are about 0.4 of each atom's shortest bond and so grow with it, are Eu ±6.96 μB. With these spins parallel, the net moment is 6.94 μB per formula unit, which counts the spin outside the spheres too. r²SCAN searched the magnetic orders from three collinear starts, and its best with opposed spins was then relaxed in HSEsol, as were parallel spins. In HSEsol it lies 2.0 meV per Eu below them. In r²SCAN itself, the best order with opposed spins lies 21 meV per Eu above parallel spins.", "HSEsol began from r²SCAN's result, and ran on a coarser k-mesh. r²SCAN makes this crystal a metal, unlike HSEsol, so it can't correct the energy for that mesh, which may leave it off by a few meV per atom.", "r²SCAN had relaxed the crystal to 24.21 Å³ per atom.", "Band gap (HSEsol): 0.31 eV on the run's own k-mesh. The search for edges between its points didn't find this state of the orbitals again, so the gap may be smaller."], "on_the_method": {"caveats": ["The search for edges between its points didn't find this state of the orbitals again, so the gap may be smaller."]}}, "run_times": {"this_calculation": ["Our DFT code, r²SCAN single point, 5 runs (spin-polarised): from 13 s (17 atoms, 2×2×2 k-mesh) to 30 s (34 atoms, 4 k-points) on 4 vCPUs (Intel Xeon), summing to 1.8 min.", "Our DFT code, r²SCAN single point, 9 runs (spin-polarised): from 9 s (17 atoms, 5×5×5 k-mesh, light settings) to 99 s (34 atoms, 108 k-points) on 16 vCPUs, summing to 4.7 min.", "Our DFT code, r²SCAN relaxation, 2 runs (spin-polarised): 24 s (17 atoms, 5×5×5 k-mesh, 5 steps) and 52 s (34 atoms, 54 k-points, 3 steps) on 16 vCPUs.", "Our DFT code, HSEsol single point, 2 runs (17 atoms, 2×2×2 k-mesh, spin-polarised): 76 to 92 s each on 16 vCPUs (AMD EPYC).", "Our DFT code, HSEsol single point, 4 runs (34 atoms, 4 k-points, spin-polarised): 2.1 to 7.9 min each on 32 vCPUs (AMD EPYC), summing to 17 min.", "Our DFT code, PBEsol+U single point, 8 runs (spin-polarised): from 7 s (17 atoms, 2×2×2 k-mesh) to 17 s (34 atoms, 4 k-points) on 4 vCPUs (Intel Xeon), summing to 1.7 min.", "Our DFT code, PBEsol+U search for the lowest filling of the orbitals, 4 runs (spin-polarised, light settings): from 14 s (17 atoms, 2×2×2 k-mesh) to 71 s (34 atoms, 4 k-points) on 4 vCPUs (Intel Xeon), summing to 3.1 min.", "Our DFT code, HSEsol relaxation (17 atoms, 2×2×2 k-mesh, spin-polarised, 6 steps): 5.0 min on 16 vCPUs (AMD EPYC).", "Our DFT code, HSEsol relaxation, 2 runs (34 atoms, 4 k-points, spin-polarised): 2.7 min (2 steps) and 9.2 min (6 steps) on 32 vCPUs (AMD EPYC).", "Our DFT code, r²SCAN single point with band energies (34 atoms, 108 k-points, bands at 32 k-points, spin-polarised): 4.4 min on 16 vCPUs (Intel Xeon).", "Our DFT code, HSEsol single point with band energies, 2 runs (34 atoms, 2×2×2 k-mesh, bands at 6 k-points, spin-polarised): 8.0 to 13 min each on 32 vCPUs (AMD EPYC).", "Together these used 32 vCPU-hours."]}}